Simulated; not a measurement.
{"formula": "Ge2SiF8", "space_group": "C2/m", "property": "spin–orbit splittings at the band edges", "method": {"name": "r²SCAN with spin–orbit coupling", "program": "dft", "known_error": "In our tests on 11 semiconductors with no atom heavier than tellurium, r²SCAN's split-off energies were typically 5% under the measured ones (in Carrier and Wei, arXiv:cond-mat/0403409), while its gaps are usually too narrow, and its spin splittings have had only one test against measurement (Sakano et al., arXiv:1205.3005)."}, "notes": ["The bands, and so the gap, were made self-consistent with spin–orbit coupling, with no atom moved.", "The crystal has an inversion, which with time reversal keeps every level twofold, so no band's spins are split.", "Coordinates of k are in the reciprocal axes of the conventional cell.", "The remaining notes are on the crystal's structure and ground state.", "The gap of a halide in r²SCAN+rVV10 is typically 25 to 35% too narrow, by our tests."], "structure": {"cell": {"a": 9.066, "b": 6.766, "c": 4.989, "beta": 105.77}, "sites": [["Ge", "4i", 0.3525, 0, 0.7327], ["Si", "2a", 0, 0, 0], ["F", "4i", 0.1136, 0, 0.7821], ["F", "4i", 0.3989, 0, 0.1208], ["F", "8j", 0.112, 0.1762, 0.1988]], "relaxed_in": "r²SCAN+rVV10", "starting_structure": "a calculated one from the Alexandria database"}, "values": {"r²SCAN_gap_without_the_coupling_eV": 5.28, "r²SCAN_gap_with_the_coupling_eV": 5.27, "valence_top_at": "near k = (0.84, 0.42, −0.48)", "conduction_bottom_at": "near k = (0.47, 0.45, −0.5)", "valence_spin_splitting_meV": 0, "valence_spin_splitting_coefficient_α_eV_Å": 0, "conduction_spin_splitting_meV": 0, "conduction_spin_splitting_coefficient_α_eV_Å": 0}, "ground_state": {"method": "r²SCAN+rVV10", "program": "dft", "energy_above_hull_meV_per_atom": 30, "magnetic_order": "none"}, "notes_on_the_results": {"notes": ["Without the coupling, neither edge is a threefold level that lies clear of the other bands, so no split-off energy is given."]}, "run_times": {"this_property": ["r²SCAN single point, 2 runs (11 atoms): 7 s (64 k-points) and 14 s (288 k-points) on 4 vCPUs (AMD EPYC).", "r²SCAN single point with band energies (11 atoms, 64 k-points, bands at 130 k-points): 7 s on 16 vCPUs (AMD EPYC).", "r²SCAN single point with band energies, 2 runs (11 atoms, 64 k-points): 9 s (bands at 30 k-points) and 11 s (bands at 59 k-points) on 4 vCPUs (AMD EPYC).", "r²SCAN+SOC single point with band energies (11 atoms, 64 k-points, with a search for the band edges over many further k-points): 12 s on 16 vCPUs (AMD EPYC).", "Together these used 7.8 vCPU-minutes."]}}